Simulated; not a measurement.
{"formula": "K3(S2O7)(HSO4)", "space_group": "P2_1/c", "property": "orbital make-up of the electronic states", "method": {"name": "r²SCAN, with Löwdin's projections of the states", "program": "our DFT code", "known_error": "In our tests on 61 crystals, our DFT code and VASP agreed within 0.05 eV on a centre and 1 point on a share nine times in ten, but another choice of orbitals often changes a share by 10 to 60% of itself, and typically moves a centre by 0.1 eV, or by 0.3 for an early metal's d and 0.7 for a metal's p."}, "notes": ["Our DFT code projects the states on free atoms' orbitals, made orthogonal by Löwdin's method, and our own script averages over energy, so counts and shares are approximate.", "A shell's centre is the mean energy of the middle 80% of its filled states, over all its element's atoms, and its marks are the means around their 10% and 90% points. Its count includes its share of the bonds, so a formally empty shell has one too.", "Energies are from the valence-band top, and states are counted down to −12 eV, or −17 for K 3p. A shell may have gaps between its marks, so its centre is a mean and needn't be a level. Weight in a distant band can pull a mark far out, and the centre too.", "The shares of the highest filled and the lowest empty state are means over any states that are degenerate with them. Those within 0.3 eV can differ, since a flatter band nearby can outweigh that state.", "The remaining notes are on the crystal's structure and ground state.", "The gap in r²SCAN is typically 20 to 30% too narrow, by our tests."], "caution": "Some of these results are doubtful; see the notes after them.", "values": {"filled_shells": {"K 3p": {"electrons_per_atom": 6.0, "centre_eV": -10.77, "lower_mark_eV": -10.9, "upper_mark_eV": -10.6}, "H 1s": {"electrons_per_atom": 0.4, "centre_eV": -8.46, "lower_mark_eV": -10.1, "upper_mark_eV": -4.3}, "S 3p": {"electrons_per_atom": 1.3, "centre_eV": -6.11, "lower_mark_eV": -10.2, "upper_mark_eV": -3.5}, "O 2p": {"electrons_per_atom": 4.9, "centre_eV": -2.81, "lower_mark_eV": -6.8, "upper_mark_eV": -0.4}}, "shares_within_0.3_eV_of_the_valence_band_top_percent": {"O 2p": 99, "the rest": 1}, "shares_within_0.3_eV_of_the_conduction_band_bottom_percent": {"O 2p": 11, "S 3p": 2, "the rest": 87}, "shares_of_the_highest_filled_state_percent": {"O 2p": 99, "the rest": 1}, "shares_of_the_lowest_empty_state_percent": {"O 2p": 8, "S 3p": 1, "H 1s": 1, "the rest": 90}}, "structure": {"cell": {"a": 13.286, "b": 8.186, "c": 9.678, "beta": 96.91}, "sites": [["K", "4e", 0.0609, 0.0782, 0.2685], ["K", "4e", 0.3124, 0.1147, 0.6485], ["K", "4e", 0.3305, 0.6401, 0.7904], ["H", "4e", 0.4948, 0.0896, 0.0995], ["S", "4e", 0.1019, 0.7289, 0.0112], ["S", "4e", 0.2087, 0.029, 0.947], ["S", "4e", 0.4883, 0.2493, 0.9193], ["O", "4e", 0.0012, 0.6799, 0.9516], ["O", "4e", 0.1088, 0.5931, 0.432], ["O", "4e", 0.1119, 0.7332, 0.6585], ["O", "4e", 0.1708, 0.158, 0.8528], ["O", "4e", 0.1827, 0.6265, 0.971], ["O", "4e", 0.2243, 0.075, 0.0931], ["O", "4e", 0.2908, 0.5644, 0.401], ["O", "4e", 0.3922, 0.1701, 0.3758], ["O", "4e", 0.4235, 0.6481, 0.0884], ["O", "4e", 0.4863, 0.2097, 0.0791], ["O", "4e", 0.4971, 0.0918, 0.8488]], "relaxed_in": "r²SCAN", "starting_structure": "a calculated one from the Materials Project"}, "ground_state": {"method": "r²SCAN", "program": "our DFT code", "energy_above_hull_meV_per_atom": 1, "magnetic_order": "none"}, "notes_on_the_results": {"notes": ["What a shell has below the lowest energy that is counted, as in the 2s bands of N, O and F, is left out, so its count can be short. That limit may run through a band here, so the marks and centres of H 1s and S 3p may depend on it.", "The highest energy at which K 3p holds most of the states is −10.61 eV, and the next band begins 0.50 eV above that.", "The rest of the states lies in shells that aren't named, such as most elements' outer s, or in no orbital, as between the atoms. At the conduction-band bottom it is so large that the named shells are a poor description. Most metals' empty p shells aren't projected on, so their neighbours' counts and shares take in part of that weight."]}, "run_times": {"this_property": ["Our DFT code, r²SCAN single point with density of states (72 atoms, 3×3×3 k-mesh, 210-point k-mesh for the density of states): 3.3 min on 16 vCPUs (AMD EPYC)."]}}